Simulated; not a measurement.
{"formula": "TiRu", "space_group": "Pm-3m", "property": "relaxed structure and ground state", "method": {"name": "revPBE+D3", "program": "dft", "in_general": "The crystal is relaxed with density functional theory in a plane-wave PAW code, using revPBE+D3, with spin. That is revPBE, a GGA functional, with the D3(BJ) correction for dispersion forces. DFT starts from a learned potential's guess (PET-MAD or PET-OMat) where that lies near the starting structure, and from the starting structure too where the guess goes far. A few collinear magnetic orders are tried wherever a moment survives, and the relaxation keeps the starting symmetry unless such an order lowers it. All this is at 0 K, for perfectly ordered crystals, without zero-point energy, spin–orbit coupling or a Hubbard U."}, "structure": {"cell": {"a": 3.029}, "sites": [["Ti", "1a", 0, 0, 0], ["Ru", "1b", 0.5, 0.5, 0.5]], "relaxed_in": "revPBE+D3", "starting_structure": "a measured one from the Crystallography Open Database", "before_relaxation": {"space_group": "Pm-3m", "cell": {"a": 3.07}, "sites": [["Ti", "1a", 0, 0, 0], ["Ru", "1b", 0.5, 0.5, 0.5]]}}, "values": {"volume_Å3_per_atom": 13.89, "density_g_per_cm3": 8.9, "formation_energy_eV_per_atom": -0.791, "band_gap_eV": 0.0, "magnetic_order": "none"}, "measured": ["Measured at an unlisted temperature: a = 3.070 Å (Russian Metallurgy, page 155, 1973; COD 1537946). The relaxed volume is 4.0% smaller."], "notes_on_the_results": {"notes": ["Relaxed TiRu: space group Pm-3m, 2 atoms in the primitive cell, 13.89 Å³ per atom, 8.90 g/cm³", "Neighbours: Ti has 8 Ru at 2.62 Å and 6 Ti at 3.03 Å. Ru has 8 Ti at 2.62 Å and 6 Ru at 3.03 Å.", "Formation energy: −0.791 eV per atom, from ω-Ti (space group P6/mmm; revPBE+D3 puts this form 19 meV per atom lower than hcp Ti) and hcp Ru (space group P6_3/mmc).", "Magnetism: no moments. No lower state came from starting with parallel spins.", "Band gap (revPBE+D3): none, so it is a metal. Its electrons could fill whole bands, but these overlap the next by at least 1.77 eV. The density of states at the Fermi level, averaged over about 0.1 eV, is 0.26 per eV per atom."]}, "run_times": {"this_calculation": ["revPBE+D3 single point, 4 runs (2 atoms): from 2 s (500 k-points, spin-polarised) to 4 s (2,048 k-points, light settings) on 4 vCPUs, summing to 12 s.", "revPBE+D3 relaxation, 2 runs (2 atoms, 5 steps): 4 s (3,456 k-points) and 5 s (8,788 k-points) on 4 vCPUs.", "revPBE+D3 single point with band energies (2 atoms, 1,458 k-points, bands at 248 k-points): 3 s on 4 vCPUs (Intel Xeon).", "s-dftd3, D3 dispersion energies at several volumes (2 atoms): 1 s on 4 vCPUs (AMD EPYC).", "Together these used 1.7 vCPU-minutes."]}}